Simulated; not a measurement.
{"material": "an amorphous solid of 12.2% Y₂O₃, 22.0% Al₂O₃, 65.8% SiO₂ by moles", "nominal_atomic_percent": {"Al": 11.94, "O": 63.57, "Si": 17.87, "Y": 6.61}, "how_its_cells_were_made": "The learned potential PET-MAD-S 1.6 cooled 6 melts of about 99 atoms (starting temperature 3600 to 4300 K) at 79 to 94 K/ps, with its pressure corrected to DFT's, to 45% of their starting temperature, and then to 300 K in a few ps. VASP, in r²SCAN+rVV10 without spin, then relaxed each glass's atoms and volume at 0 K. Springs kept the hot anions from pairing. So fast a quench leaves more disorder than a real glass has, and the composition may really crystallise or unmix.", "cell": "Number 4 of 6. One cell's values scatter about the glass's.", "atoms_in_the_cell": {"Al": 13, "O": 66, "Si": 18, "Y": 7}, "structure": {"method": "A learned potential's quench, last relaxed in r²SCAN+rVV10 by our DFT code.", "cubic_cell_side_angstrom": 11.124, "positions_angstrom": {"Al": [[7.65, 4.58, 0.66], [0.58, 0.62, 2.26], [6.71, 1.44, 7.47], [2.17, 10.44, 11.11], [6.18, 0.97, 3.01], [11.07, 4.73, 9.6], [6.49, 5.32, 6.78], [5.29, 10.67, 0.24], [6.06, 7.31, 1.08], [3.42, 5.79, 2.33], [0.46, 6.01, 2.69], [6.99, 9.14, 9.45], [5.49, 7.85, 6.94]], "O": [[8.72, 3.47, 1.48], [6.97, 7.79, 10.61], [2.33, 6.22, 6.35], [5.94, 0.81, 1.27], [9.51, 6.35, 6.33], [9.42, 0.15, 6.94], [0.72, 5.87, 4.39], [5.37, 9.15, 1.25], [7.81, 7.4, 1.68], [0.06, 1.27, 8.64], [9.31, 3.12, 6.8], [7.85, 2.0, 8.7], [5.66, 8.77, 8.38], [8.9, 0.21, 1.06], [9.62, 8.34, 11.03], [6.15, 5.49, 1.04], [2.83, 8.86, 0.82], [1.06, 3.37, 10.05], [9.91, 3.29, 3.88], [0.94, 10.37, 1.31], [3.54, 9.22, 3.44], [10.36, 0.33, 3.4], [6.93, 2.12, 5.88], [5.15, 1.57, 8.3], [4.32, 2.57, 5.5], [3.37, 10.92, 5.7], [4.94, 8.9, 5.71], [7.0, 7.02, 6.4], [0.71, 7.68, 7.98], [10.36, 7.2, 2.35], [3.84, 10.75, 10.4], [8.59, 9.01, 5.97], [10.95, 2.08, 1.53], [6.49, 3.41, 11.08], [6.61, 10.68, 10.19], [1.24, 9.49, 9.87], [2.0, 1.58, 2.84], [4.04, 3.97, 8.06], [8.47, 9.29, 8.57], [4.52, 7.14, 2.07], [2.63, 1.79, 8.5], [3.33, 5.3, 3.98], [6.15, 4.54, 5.32], [8.37, 7.14, 4.16], [7.88, 0.62, 3.46], [6.01, 2.63, 3.45], [9.57, 3.83, 9.39], [4.09, 2.98, 10.46], [4.86, 5.45, 10.09], [1.63, 3.81, 5.47], [1.9, 6.52, 1.9], [8.91, 9.38, 2.92], [0.64, 10.19, 7.36], [0.35, 6.08, 10.54], [6.9, 10.85, 7.14], [1.72, 1.12, 10.85], [0.17, 4.44, 1.98], [0.3, 1.33, 5.94], [2.93, 9.02, 7.92], [5.33, 10.94, 3.95], [7.35, 4.47, 7.99], [0.48, 5.07, 7.89], [3.82, 4.4, 1.29], [8.63, 5.74, 10.98], [5.04, 6.2, 7.51], [2.72, 6.19, 8.87]], "Si": [[5.77, 3.0, 5.0], [8.48, 7.39, 5.76], [4.29, 10.01, 4.71], [1.53, 6.31, 7.77], [10.15, 3.3, 2.25], [8.94, 7.81, 2.83], [1.4, 9.11, 8.3], [4.13, 5.48, 8.66], [5.05, 4.29, 0.13], [8.56, 3.43, 8.23], [3.91, 8.69, 1.97], [2.14, 5.28, 5.03], [9.02, 10.95, 2.59], [4.02, 2.58, 8.88], [11.03, 0.47, 7.23], [1.3, 1.87, 9.49], [8.33, 10.05, 7.18], [8.48, 7.3, 0.06]], "Y": [[7.65, 1.41, 10.99], [9.15, 1.61, 5.05], [1.95, 3.01, 1.05], [10.6, 4.57, 5.85], [2.42, 1.76, 5.03], [4.34, 10.51, 7.95], [0.62, 7.93, 0.35]]}}, "density": {"method": "The volume that VASP's r²SCAN+rVV10 gave after the learned potential's quench.", "known_error": "It was 4% from the measured density (root mean square) in 45 oxide glasses and dense films.", "g_per_cm3": 3.06}, "thermal_conductivity": {"method": "Calculated by the harmonic theory of Allen and Feldman, in r²SCAN+rVV10 without spin, by our plane-wave PAW DFT code. That relaxed the cell's atoms again at its volume, to 0.003 eV/Å, and found its force constants by perturbation theory, at 500 eV and Γ. They were interpolated to 4×4×4 wavevectors, with the long-ranged forces of the Born charges. A mode's diffusivity sums its couplings to the others by the heat flux, and we gave that sum's delta function a Gaussian's standard deviation of 1.4 meV, which is four spacings of the lower half of the modes. The modes have Bose–Einstein statistics, and the structure is frozen at every temperature. Anharmonicity, the long free paths of sound waves, any electrons' heat and a film's interfaces are left out.", "known_error": "It usually reads low, and it failed its check on films. For about 55 bulk oxide glasses at room temperature, it gave a median 0.8 of the measured value, and 0.65 to 1.1 for eight in ten. About a quarter of those were measured as diffusivities, which we multiplied by our own heat capacities. For 19 oxide and nitride films the median was 0.8 too, but that range was 0.5 to 1.6, and it predicted the changes between one laboratory's films no better than assuming none. In–Zn and In–Ga–Zn oxides read 0.45 to 0.75, and no oxide of Hf or Zr could be checked. Other temperatures are nearly unchecked, and the cold values can be much lower still, as Si₃N₄'s was at 100 K.", "at_300_k_w_per_m_k": 0.876, "along_x_y_and_z_at_300_k_w_per_m_k": [0.856, 0.959, 0.815], "by_temperature_w_per_m_k": {"100 K": 0.433, "150 K": 0.604, "200 K": 0.724, "250 K": 0.811, "300 K": 0.876, "400 K": 0.964, "500 K": 1.02, "600 K": 1.05}}, "dielectric_response": {"method": "Perturbation theory in r²SCAN+rVV10 by our DFT code, on a shifted 2×2×2 mesh, with the ions' part from the harmonic modes at Γ. One soft mode can dominate that part in a cell.", "known_error": "These weren't themselves checked against measurements. In 356 oxide cells both constants were a median 2% above those of a method in VASP, whose static constant erred by about 25% against measured oxides. That one was 1.6 to 1.8 times too high for five of nine films with much La or Zr, and only 0.4 to 0.6 of the four highest measured constants, those of Nb₂O₅, SrTa₂O₆, LaLuO₃ and a bismuth borate.", "electronic_dielectric_constant": 2.64, "static_dielectric_constant": 7.25, "mean_born_charges_e": {"Al": 2.69, "O": -1.78, "Si": 3.2, "Y": 3.59}}, "run_times": ["r²SCAN+rVV10 relaxation, perturbation theory with a field and Allen–Feldman sums in our DFT code (104 atoms): 476 s on 16 vCPUs (AMD EPYC)."]}